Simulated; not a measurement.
{"formula": "Sc4CTe2S", "space_group": "P2/m", "property": "Bader charges", "method": {"name": "r²SCAN, with Bader's analysis of the density", "program": "our DFT code", "known_error": "In our tests on over 100 crystals, our DFT code's and VASP's mean charges of an element differed by 0.01 e in the median, and by about 0.3 e at most, in perchlorates, where our DFT code's match a calculation with all the electrons."}, "notes": ["Sites are numbered by element in the order of the structure's list, and are given only where an element's atoms differ by 0.05 e or more.", "A Bader charge is not an oxidation state: in a salt it's usually smaller, and in an alloy it also counts how the atoms share the space.", "Our own script averages the atoms' charges, and gives any maximum of the density on a bond between two like atoms of a non-metal or metalloid to those atoms.", "Electrons between the atoms, as in an electride, count as an atom's unless the density has a maximum there.", "The values leave out spin–orbit coupling."], "values": {"mean_charges_e": {"Sc": 1.63, "C": -2.35, "Te": -1.27, "S": -1.61}, "charges_of_unlike_sites_e": {"Te1": -1.31, "Te2": -1.23}, "mean_basin_volumes_Å3": {"Sc": 11.2, "C": 20.6, "Te": 34.3, "S": 25.5}}, "structure": {"cell": {"a": 6.545, "b": 3.722, "c": 6.889, "beta": 108.26}, "sites": [["Sc", "2m", 0.2358, 0, 0.8095], ["Sc", "2n", 0.203, 0.5, 0.188], ["C", "1a", 0, 0, 0], ["Te", "1f", 0, 0.5, 0.5], ["Te", "1g", 0.5, 0, 0.5], ["S", "1e", 0.5, 0.5, 0]], "relaxed_in": "r²SCAN", "starting_structure": "a calculated one from the Alexandria database"}, "ground_state": {"method": "r²SCAN", "program": "our DFT code", "energy_above_hull_meV_per_atom": 58, "magnetic_order": "none"}, "run_times": {"this_property": ["Our DFT code, r²SCAN single point with Bader charges (8 atoms, 560 k-points): 11 s on 16 vCPUs (AMD EPYC)."]}}